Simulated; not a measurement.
{"material": "Pt(001) on LaAlO₃(11−20) (rhombohedral perovskite structure)", "family": "metal films on oxides and halides", "design": {"metal": "Pt(001)", "substrate": "LaAlO3(11-20)"}, "interface": "Pt(001) on LaAlO₃(11−20) (rhombohedral perovskite structure)", "metal_structure": "fcc", "model": "A clean film on a clean face, at 0 K. It is strained to a common cell with at least six of its atoms to a layer, and never to a smaller one or a multiple of that, even where the two lattices match, so it usually meets the face at many different sites. The work of adhesion is the work to part them, or twice the metal's surface energy if that is less. The contact angle follows from it by the Young–Dupré equation.", "method": "r²SCAN+rVV10 with PAW at 450 eV, in the DFT code. The learned potential PET-MAD searched for the face's reconstruction and the film's placing, and DFT relaxed the lowest that it found, with the ceramic's lower half held and the film's outer layers rigid. There is no dipole correction. Each material's crystal and surface energy, and an insulator's band edges, were calculated once beforehand, and aren't among this design's timed runs.", "check_against_measurements": {"summary": "The work of adhesion was compared with published wetting, mostly read at second hand (Harding 1970, Ogino 1973, Li 1992, Gladkikh 2015, and others). Nearly all is of liquid drops, whose works were divided by 0.78, the median ratio of the liquids' measured tensions to the calculated surface energies. On 46 pairs, changes were 0.73 J/m² off, against 0.84 for predicting none, but changes of substrate alone were no better than predicting none, and Fe, Co and Ni on silica came out about 1 J/m² too low. So the least change is supported only for a change of metal. A single contact angle, fitted to all pairs, does better, at 0.60. Pairs that reacted in the laboratory were left out, though some are allowed here, such as Ti on MgO. The angle was not scored, and the height and the barrier are unchecked. Three pairs that were found later, on Y₂O₃ and BaTiO₃, were missed by 0.4 to 0.6 J/m², and leave those figures nearly as they are. Only 16 of the listed crystals were compared, so the rest are unchecked, as are films of Sb, Bi and compounds.", "properties": {"work of adhesion": {"bar": "missed, with an error in a change of 0.73 J/m² where at most 0.45 was allowed, and 73% of signs right where 80% were needed", "least_change_taken_as_resolved": "0.8 J/m²"}}, "failed": {"a work of adhesion's change between two substrates": "an error in a change of 0.68 J/m², against a bar of 0.45 and 0.60 for predicting no change"}}, "work_of_adhesion_J_per_m2": 1.44, "work_to_part_J_per_m2": 1.44, "work_to_part_before_sides_relax_J_per_m2": 1.68, "work_to_part_by_PET_MAD_J_per_m2": 0.9, "given_back_as_sides_relax_J_per_m2": {"film": 0.08, "ceramic": 0.16}, "contact_angle_degrees": 115, "metal_surface_energy_J_per_m2": 2.5, "ceramic_surface_energy_mean_of_both_faces_J_per_m2": 1.86, "first_layer_above_highest_ceramic_atom_angstrom": 1.9, "first_layer_to_nearest_ceramic_atom": {"Pt–O": {"least_angstrom": 2.06, "mean_angstrom": 2.64, "film_atoms": 16, "film_atoms_near_the_least": 6, "near_means_within_angstrom": 0.35}, "Pt–La": {"least_angstrom": 3.03, "mean_angstrom": 3.41, "film_atoms": 16, "film_atoms_near_the_least": 10, "near_means_within_angstrom": 0.35}, "Pt–Al": {"least_angstrom": 3.09, "mean_angstrom": 3.57, "film_atoms": 16, "film_atoms_near_the_least": 8, "near_means_within_angstrom": 0.35}}, "in_the_top_angstrom_of_a_cell_of_the_bare_face": "3 O and 2 La", "area_angstrom2": 121.3, "film_principal_strains": [0.0209, -0.0367], "angle_as_laid_between_film_shortest_in_plane_bond_and_face_shortest_repeat_degrees": 43.3, "k_mesh": [4, 2, 1], "electron_barrier_with_HSE06_edges_eV": 2.27, "ceramic_HSE06_gap_on_its_mesh_eV": 5.29, "barrier_range_over_the_middle_atoms_eV": 0.36, "barrier_definition": "The bulk's HSE06 conduction edge, lined up on the electrostatic potential at the slab's middle atoms, less the slab's r²SCAN+rVV10 Fermi level. The range is the span of those atoms' line-ups. That span is between single sites of a thin, relaxed slab, and isn't the mean's error. In 173 test designs the innermost atoms alone moved the mean by at most about 0.25 eV.", "bulk_HSE06_and_r2SCAN_edges_seconds_on_16_CPUs": 36, "crystals": ["LaAlO₃ is indexed in R-3c, with a = 5.353 Å, c = 13.077 Å, as DFT relaxed it. It started from the Crystallography Open Database's entry 1521190, which PET-MAD relaxed first."], "structure_relaxed_by_PET_MAD": {"cell_angstrom": [[-7.564, 0.0, 0.0], [0.041, -16.031, 0.0], [0.0, 0.0, 29.041]], "elements": ["O", "O", "O", "O", "O", "O", "O", "O", "O", "La", "La", "La", "La", "La", "La", "Al", "Al", "Al", "Al", "Al", "Al", "O", "O", "O", "O", "O", "O", "O", "O", "O", "O", "O", "O", "O", "O", "O", "O", "O", "O", "La", "La", "La", "La", "La", "La", "Al", "Al", "Al", "Al", "Al", "Al", "O", "O", "O", "O", "O", "O", "O", "O", "O", "O", "O", "O", "O", "O", "O", "O", "O", "O", "La", "La", "La", "La", "La", "La", "Al", "Al", "Al", "Al", "Al", "Al", "O", "O", "O", "O", "O", "O", "O", "O", "O", "O", "O", "O", "O", "O", "O", "O", "O", "O", "La", "La", "La", "La", "La", "La", "Al", "Al", "Al", "Al", "Al", "Al", "O", "O", "O", "O", "O", "O", "O", "O", "O", "Pt", "Pt", "Pt", "Pt", "Pt", "Pt", "Pt", "Pt", "Pt", "Pt", "Pt", "Pt", "Pt", "Pt", "Pt", "Pt", "Pt", "Pt", "Pt", "Pt", "Pt", "Pt", "Pt", "Pt", "Pt", "Pt", "Pt", "Pt", "Pt", "Pt", "Pt", "Pt", "Pt", "Pt", "Pt", "Pt", "Pt", "Pt", "Pt", "Pt", "Pt", "Pt", "Pt", "Pt", "Pt", "Pt", "Pt", "Pt", "Pt", "Pt", "Pt", "Pt", "Pt", "Pt", "Pt", "Pt", "Pt", "Pt", "Pt", "Pt", "Pt", "Pt", "Pt", "Pt"], "positions_angstrom": [[-3.779, -9.016, 5.5], [-3.793, -3.673, 5.5], [-3.766, -14.36, 5.5], [-7.526, -7.019, 5.5], [-7.539, -1.675, 5.5], [-7.512, -12.362, 5.5], [-1.878, -5.346, 6.412], [-1.891, -0.002, 6.412], [-1.864, -10.689, 6.412], [-1.871, -8.017, 6.418], [-1.884, -2.674, 6.418], [-1.857, -13.361, 6.418], [-5.652, -8.018, 6.457], [-5.666, -2.674, 6.457], [-5.639, -13.361, 6.457], [0.009, -10.907, 6.594], [-0.005, -5.563, 6.594], [-0.018, -0.22, 6.594], [-3.737, -10.471, 6.594], [-3.751, -5.128, 6.594], [-3.724, -15.815, 6.594], [-5.646, -10.688, 6.539], [-5.66, -5.345, 6.539], [-5.673, -0.001, 6.539], [-3.713, -6.776, 7.615], [-3.727, -1.433, 7.615], [-3.7, -12.12, 7.615], [-0.029, -9.258, 7.616], [-0.043, -3.914, 7.616], [-0.016, -14.601, 7.616], [-0.05, -6.543, 8.091], [-0.064, -1.2, 8.091], [-0.037, -11.887, 8.091], [-3.692, -9.49, 8.091], [-3.705, -4.147, 8.091], [-3.678, -14.834, 8.091], [-5.653, -8.016, 9.063], [-5.666, -2.672, 9.063], [-5.639, -13.36, 9.063], [-5.646, -10.688, 9.209], [-5.66, -5.345, 9.209], [-5.673, -0.001, 9.209], [-1.864, -10.688, 9.22], [-1.877, -5.345, 9.22], [-1.891, -0.001, 9.22], [-3.774, -8.01, 9.187], [-3.788, -2.667, 9.187], [-3.761, -13.354, 9.187], [-7.531, -8.022, 9.187], [-7.544, -2.679, 9.187], [-7.517, -13.366, 9.187], [-1.871, -8.016, 9.292], [-1.884, -2.672, 9.292], [-1.857, -13.359, 9.292], [-7.434, -9.426, 10.464], [-7.448, -4.082, 10.464], [-7.42, -14.769, 10.464], [-3.871, -6.605, 10.464], [-3.884, -1.261, 10.464], [-3.857, -11.948, 10.464], [-7.441, -6.754, 10.614], [-7.454, -1.411, 10.614], [-7.427, -12.098, 10.614], [-3.864, -9.277, 10.614], [-3.878, -3.933, 10.614], [-3.85, -14.62, 10.614], [-1.873, -5.344, 11.8], [-1.896, -0.028, 11.77], [-1.863, -10.678, 11.752], [-1.866, -8.03, 11.849], [-1.891, -2.659, 11.847], [-1.866, -13.358, 11.848], [-5.652, -8.003, 11.853], [-5.673, -2.672, 11.856], [-5.646, -13.368, 11.836], [-7.534, -10.682, 11.894], [-7.52, -5.338, 11.89], [-7.553, 0.006, 11.904], [-3.753, -10.694, 11.89], [-3.794, -5.352, 11.895], [-3.76, -16.038, 11.903], [-5.64, -10.69, 11.996], [-5.657, -5.357, 11.989], [-5.678, 0.025, 12.003], [-3.688, -6.835, 13.011], [-3.772, -1.479, 13.01], [-3.671, -12.158, 13.023], [-0.022, -9.205, 13.014], [-0.028, -3.871, 13.02], [-0.079, -14.556, 13.009], [-3.691, -9.503, 13.477], [-3.753, -4.17, 13.457], [-3.667, -14.87, 13.498], [-0.007, -6.541, 13.468], [-0.012, -1.164, 13.497], [-0.04, -11.863, 13.456], [-5.634, -8.011, 14.47], [-5.672, -2.701, 14.478], [-5.646, -13.382, 14.35], [-5.638, -10.684, 14.545], [-5.684, -5.322, 14.722], [-5.654, -0.026, 14.693], [-1.888, -10.712, 14.798], [-1.874, -5.353, 14.567], [-1.87, 0.02, 14.756], [-3.732, -7.906, 14.469], [-3.76, -2.581, 14.428], [-3.749, -13.269, 14.454], [0.023, -8.133, 14.469], [-0.02, -2.766, 14.461], [0.023, -13.452, 14.421], [-1.852, -8.024, 14.585], [-1.891, -2.653, 14.45], [-1.861, -13.335, 14.591], [-7.49, -9.603, 15.57], [-7.668, -4.172, 15.626], [-7.434, -14.816, 15.617], [-3.759, -6.436, 15.569], [-3.736, -1.224, 15.636], [-3.907, -11.877, 15.623], [-8.853, -12.034, 17.593], [-6.905, -10.014, 17.49], [-8.862, -16.052, 17.705], [-6.948, -13.996, 17.455], [-4.973, -12.054, 17.42], [-10.685, -9.965, 17.629], [-8.719, -20.022, 17.419], [-6.914, -17.974, 17.556], [-5.08, -16.02, 17.697], [-10.707, -14.092, 17.574], [-8.796, -24.03, 17.64], [-6.864, -22.119, 17.62], [-5.056, -20.04, 17.581], [-10.716, -18.081, 17.464], [-5.006, -24.076, 17.643], [-10.668, -22.048, 17.483], [-10.722, -12.025, 19.575], [-8.781, -10.07, 19.588], [-10.712, -16.035, 19.618], [-8.796, -14.006, 19.589], [-6.837, -12.074, 19.406], [-5.096, -10.038, 19.544], [-10.602, -20.016, 19.401], [-8.809, -18.058, 19.556], [-6.926, -16.052, 19.616], [-5.036, -14.028, 19.559], [-10.687, -24.07, 19.602], [-8.842, -22.04, 19.541], [-6.917, -20.054, 19.57], [-5.005, -18.078, 19.584], [-6.909, -24.038, 19.598], [-4.973, -22.011, 19.587], [-8.81, -12.035, 21.578], [-6.924, -10.031, 21.578], [-8.8, -16.043, 21.578], [-6.914, -14.039, 21.578], [-5.028, -12.035, 21.578], [-10.706, -10.031, 21.578], [-8.79, -20.05, 21.578], [-6.904, -18.046, 21.578], [-5.018, -16.043, 21.578], [-10.696, -14.039, 21.578], [-8.78, -24.058, 21.578], [-6.894, -22.054, 21.578], [-5.008, -20.05, 21.578], [-10.686, -18.046, 21.578], [-4.998, -24.058, 21.578], [-10.676, -22.054, 21.578], [-10.701, -12.035, 23.541], [-8.815, -10.031, 23.541], [-10.691, -16.043, 23.541], [-8.805, -14.039, 23.541], [-6.919, -12.035, 23.541], [-5.033, -10.031, 23.541], [-10.681, -20.05, 23.541], [-8.795, -18.046, 23.541], [-6.909, -16.043, 23.541], [-5.023, -14.039, 23.541], [-10.67, -24.058, 23.541], [-8.785, -22.054, 23.541], [-6.899, -20.05, 23.541], [-5.013, -18.046, 23.541], [-6.889, -24.058, 23.541], [-5.003, -22.054, 23.541]]}, "structure_relaxed_by_DFT": {"cell_angstrom": [[-7.564, 0.0, 0.0], [0.041, -16.031, 0.0], [0.0, 0.0, 29.041]], "elements": ["O", "O", "O", "O", "O", "O", "O", "O", "O", "La", "La", "La", "La", "La", "La", "Al", "Al", "Al", "Al", "Al", "Al", "O", "O", "O", "O", "O", "O", "O", "O", "O", "O", "O", "O", "O", "O", "O", "O", "O", "O", "La", "La", "La", "La", "La", "La", "Al", "Al", "Al", "Al", "Al", "Al", "O", "O", "O", "O", "O", "O", "O", "O", "O", "O", "O", "O", "O", "O", "O", "O", "O", "O", "La", "La", "La", "La", "La", "La", "Al", "Al", "Al", "Al", "Al", "Al", "O", "O", "O", "O", "O", "O", "O", "O", "O", "O", "O", "O", "O", "O", "O", "O", "O", "O", "La", "La", "La", "La", "La", "La", "Al", "Al", "Al", "Al", "Al", "Al", "O", "O", "O", "O", "O", "O", "O", "O", "O", "Pt", "Pt", "Pt", "Pt", "Pt", "Pt", "Pt", "Pt", "Pt", "Pt", "Pt", "Pt", "Pt", "Pt", "Pt", "Pt", "Pt", "Pt", "Pt", "Pt", "Pt", "Pt", "Pt", "Pt", "Pt", "Pt", "Pt", "Pt", "Pt", "Pt", "Pt", "Pt", "Pt", "Pt", "Pt", "Pt", "Pt", "Pt", "Pt", "Pt", "Pt", "Pt", "Pt", "Pt", "Pt", "Pt", "Pt", "Pt", "Pt", "Pt", "Pt", "Pt", "Pt", "Pt", "Pt", "Pt", "Pt", "Pt", "Pt", "Pt", "Pt", "Pt", "Pt", "Pt"], "positions_angstrom": [[-3.779, -9.016, 5.5], [-3.793, -3.673, 5.5], [-3.766, -14.36, 5.5], [-7.526, -7.019, 5.5], [-7.539, -1.675, 5.5], [-7.512, -12.362, 5.5], [-1.878, -5.346, 6.412], [-1.891, -0.002, 6.412], [-1.864, -10.689, 6.412], [-1.871, -8.017, 6.418], [-1.884, -2.674, 6.418], [-1.857, -13.361, 6.418], [-5.652, -8.018, 6.457], [-5.666, -2.674, 6.457], [-5.639, -13.361, 6.457], [0.009, -10.907, 6.594], [-0.005, -5.563, 6.594], [-0.018, -0.22, 6.594], [-3.737, -10.471, 6.594], [-3.751, -5.128, 6.594], [-3.724, -15.815, 6.594], [-5.646, -10.688, 6.539], [-5.66, -5.345, 6.539], [-5.673, -0.001, 6.539], [-3.713, -6.776, 7.615], [-3.727, -1.433, 7.615], [-3.7, -12.12, 7.615], [-0.029, -9.258, 7.616], [-0.043, -3.914, 7.616], [-0.016, -14.601, 7.616], [-0.05, -6.543, 8.091], [-0.064, -1.2, 8.091], [-0.037, -11.887, 8.091], [-3.692, -9.49, 8.091], [-3.705, -4.147, 8.091], [-3.678, -14.834, 8.091], [-5.653, -8.016, 9.063], [-5.666, -2.672, 9.063], [-5.639, -13.36, 9.063], [-5.646, -10.688, 9.209], [-5.66, -5.345, 9.209], [-5.673, -0.001, 9.209], [-1.864, -10.688, 9.22], [-1.877, -5.345, 9.22], [-1.891, -0.001, 9.22], [-3.774, -8.01, 9.187], [-3.788, -2.667, 9.187], [-3.761, -13.354, 9.187], [-7.531, -8.022, 9.187], [-7.544, -2.679, 9.187], [-7.517, -13.366, 9.187], [-1.871, -8.016, 9.292], [-1.884, -2.672, 9.292], [-1.857, -13.359, 9.292], [-7.434, -9.426, 10.464], [-7.448, -4.082, 10.464], [-7.42, -14.769, 10.464], [-3.871, -6.605, 10.464], [-3.884, -1.261, 10.464], [-3.857, -11.948, 10.464], [-7.441, -6.754, 10.614], [-7.454, -1.411, 10.614], [-7.427, -12.098, 10.614], [-3.864, -9.277, 10.614], [-3.878, -3.933, 10.614], [-3.85, -14.62, 10.614], [-1.875, -5.345, 11.797], [-1.898, -0.023, 11.778], [-1.865, -10.68, 11.768], [-1.867, -8.033, 11.85], [-1.889, -2.657, 11.854], [-1.87, -13.357, 11.855], [-5.651, -8.002, 11.853], [-5.674, -2.677, 11.857], [-5.644, -13.372, 11.84], [-7.532, -10.682, 11.885], [-7.526, -5.337, 11.885], [-7.555, 0.005, 11.892], [-3.76, -10.694, 11.882], [-3.795, -5.351, 11.887], [-3.762, -16.037, 11.892], [-5.644, -10.684, 11.989], [-5.66, -5.354, 11.997], [-5.68, 0.021, 12.004], [-3.692, -6.83, 13.011], [-3.764, -1.469, 13.015], [-3.687, -12.153, 13.023], [-0.026, -9.21, 13.015], [-0.041, -3.872, 13.021], [-0.07, -14.563, 13.01], [-3.696, -9.491, 13.464], [-3.751, -4.156, 13.446], [-3.68, -14.856, 13.47], [-0.012, -6.549, 13.458], [-0.026, -1.174, 13.476], [-0.031, -11.872, 13.448], [-5.638, -8.012, 14.471], [-5.679, -2.701, 14.455], [-5.651, -13.388, 14.366], [-5.647, -10.678, 14.528], [-5.696, -5.322, 14.688], [-5.669, -0.019, 14.644], [-1.896, -10.717, 14.73], [-1.883, -5.356, 14.545], [-1.886, 0.012, 14.694], [-3.736, -7.896, 14.47], [-3.771, -2.57, 14.432], [-3.756, -13.262, 14.459], [0.019, -8.141, 14.47], [-0.028, -2.772, 14.47], [0.015, -13.462, 14.422], [-1.855, -8.022, 14.583], [-1.9, -2.647, 14.465], [-1.868, -13.33, 14.551], [-7.499, -9.613, 15.556], [-7.679, -4.206, 15.597], [-7.458, -14.835, 15.601], [-3.766, -6.424, 15.554], [-3.758, -1.196, 15.621], [-3.913, -11.846, 15.596], [-8.84, -12.032, 17.566], [-6.897, -10.071, 17.47], [-8.846, -16.075, 17.671], [-6.928, -13.973, 17.417], [-4.957, -12.061, 17.405], [-10.656, -9.961, 17.579], [-8.708, -20.026, 17.405], [-6.894, -17.971, 17.491], [-5.067, -16.003, 17.661], [-10.683, -14.105, 17.508], [-8.794, -24.009, 17.606], [-6.837, -22.127, 17.568], [-5.039, -20.045, 17.558], [-10.691, -18.115, 17.423], [-5.008, -24.101, 17.61], [-10.655, -22.006, 17.464], [-10.706, -12.033, 19.506], [-8.786, -10.05, 19.532], [-10.696, -16.059, 19.552], [-8.795, -14.018, 19.52], [-6.854, -12.059, 19.404], [-5.058, -10.049, 19.507], [-10.619, -20.024, 19.407], [-8.791, -18.07, 19.506], [-6.909, -16.027, 19.552], [-5.024, -14.016, 19.506], [-10.67, -24.046, 19.545], [-8.81, -22.031, 19.5], [-6.9, -20.051, 19.502], [-5.006, -18.065, 19.514], [-6.889, -24.063, 19.543], [-4.975, -22.032, 19.53], [-8.804, -12.034, 21.482], [-6.918, -10.03, 21.482], [-8.793, -16.042, 21.482], [-6.908, -14.038, 21.482], [-5.022, -12.034, 21.482], [-10.7, -10.03, 21.482], [-8.783, -20.049, 21.482], [-6.897, -18.046, 21.482], [-5.012, -16.042, 21.482], [-10.69, -14.038, 21.482], [-8.773, -24.057, 21.482], [-6.887, -22.053, 21.482], [-5.001, -20.049, 21.482], [-10.679, -18.046, 21.482], [-4.991, -24.057, 21.482], [-10.669, -22.053, 21.482], [-10.695, -12.034, 23.445], [-8.809, -10.03, 23.445], [-10.684, -16.042, 23.445], [-8.799, -14.038, 23.445], [-6.913, -12.034, 23.445], [-5.027, -10.03, 23.445], [-10.674, -20.049, 23.445], [-8.788, -18.046, 23.445], [-6.903, -16.042, 23.445], [-5.017, -14.038, 23.445], [-10.664, -24.057, 23.445], [-8.778, -22.053, 23.445], [-6.892, -20.049, 23.445], [-5.006, -18.046, 23.445], [-6.882, -24.057, 23.445], [-4.996, -22.053, 23.445]]}, "run_times": ["search of a film's placings with PET-MAD (184 atoms): 164 s on 16 vCPUs (AMD EPYC).", "r²SCAN+rVV10 relaxation of a slab, 5 runs (64 to 184 atoms): 70 to 534 s each on 16 vCPUs (AMD EPYC, Intel Xeon).", "r²SCAN+rVV10 levels of a slab (184 atoms): 780 s on 16 vCPUs (Intel Xeon)."]}